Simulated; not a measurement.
{"formula": "Mg4NiCu", "space_group": "P4/mcc", "property": "plasma frequency and Fermi velocity", "method": {"name": "r²SCAN", "program": "The DFT code and BoltzTraP2 26.3.1", "known_error": "In our tests on 28 metals, its plasma frequencies missed the measured ones by 13% in the median and were mostly too high, most of all in the magnets Fe and FeSn, at 1.7 and 2.6 times the measured."}, "notes": ["BoltzTraP2 interpolated the bands from 4320 irreducible k-points. The sums over the Fermi surface are at 300 K, without spin–orbit coupling. The plasma frequency is Drude's, unscreened. All electrons are taken to have one mean free path λ, which isn't calculated. Correlations that make electrons heavier are left out."], "structure": {"cell": {"a": 6.299, "c": 5.241}, "sites": [["Mg", "8m", 0.1648, 0.321, 0], ["Ni", "2a", 0, 0, 0.25], ["Cu", "2c", 0.5, 0.5, 0.25]], "relaxed_in": "r²SCAN", "starting_structure": "a calculated one from the Alexandria database"}, "values": {"plasma_frequency_eV": 5.76, "rms_fermi_velocity_1e5_m_per_s": 7.7, "resistivity_times_mean_free_path_1e-16_ohm_m2": 12.2, "lowest_plasma_frequency_eV": 5.11, "highest_plasma_frequency_eV": 6.06, "resistivity_times_mean_free_path_along_best_axis_1e-16_ohm_m2": 11.2, "resistivity_times_mean_free_path_along_worst_axis_1e-16_ohm_m2": 15.0}, "ground_state": {"method": "r²SCAN", "program": "dft", "energy_above_hull_meV_per_atom": 11, "magnetic_order": "none"}, "notes_on_the_results": {"notes": ["The plasma frequency is 6.06 eV in the ab plane and 5.11 along c, with a root mean square of 5.76. On their own k-mesh, these sums have 0.37 states per eV and atom at the Fermi level.", "The resistivity times λ is 11.2 × 10⁻¹⁶ Ω m² in the ab plane and 15.0 along c, with a harmonic mean of 12.2.", "The remaining notes are on the crystal's structure and ground state.", "The crystal lies 11 meV per atom above another structure of this formula, one from the Materials Project in space group P6_222."]}, "run_times": {"this_property": ["r²SCAN single point with band energies (12 atoms, 250 k-points, bands at 48 k-points): 16 s on 4 vCPUs (AMD EPYC).", "r²SCAN single point with band energies, 14 runs (12 atoms, 250 k-points): from 8 s (bands at 112 k-points) to 24 s (bands at 1,080 k-points) on 16 vCPUs, summing to 3.9 min.", "BoltzTraP2, band interpolation and Boltzmann transport, 5 runs (12 atoms, 6 bands): from 7 s (48 irreducible k-points) to 21 s (1,650 irreducible k-points) on 4 vCPUs (Intel Xeon), summing to 53 s.", "BoltzTraP2, band interpolation and Boltzmann transport (12 atoms, 6 bands, 4,320 irreducible k-points): 84 s on 32 vCPUs (AMD EPYC).", "Together these used 1.9 vCPU-hours."]}}